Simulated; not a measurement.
{"formula": "MgZn4S5", "space_group": "P3m1", "property": "lattice thermal conductivity", "of": {"temperature_K": 600}, "method": {"name": "the phonons' Boltzmann equation with three-phonon, four-phonon and isotope scattering, and wave-like tunnelling between branches, on forces from r²SCAN", "program": "The DFT code, phono3py 4.13 and FourPhonon 1.3, with our own scripts for the force constants", "known_error": "In our test of r²SCAN near 300 K on 44 crystals that are bonded in three dimensions, it lay typically 13% above single crystals' measured values and 50% above polycrystals', and one in ten was off by a factor of 2."}, "notes": ["Mg and Zn are ordered here on sites with like surroundings, over which a real sample may mix them at random. The conductivity is the ordered model's. Scattering by disorder is left out, so the disordered alloy's may be several times lower, above all where it mixes unlike masses.", "The conductivity is a mean over directions, for the perfect lattice as it is at 0 K, whether or not that survives to this temperature.", "The force constants were fitted to the forces in 70 randomly displaced supercells, with Born charges found by perturbation theory with r²SCAN.", "The strongest bonds set the cubic forces' share, which says little of a loosely held atom.", "The carriers' medians are weighted by the heat that each mode carries, and that of the free path needn't be the product of the other two. These medians follow whichever modes still carry the heat, so more scattering can raise them.", "Branches are counted from the lowest at each wavevector.", "The phonons' mesh has 363 wavevectors, and a listed mode's share of the heat is that of all its equivalent wavevectors together. The modes nearest Γ also stand for the longer waves that the mesh misses, so their shares, and those of the lowest frequencies, depend on the mesh. The four-phonon rates are sampled at random, so the lifetime and share of a mode that is scattered mostly that way can be far off.", "Tunnelling between branches is in the conductivity, and is left out of the shares of the heat and of the medians.", "The grains' walls are taken to scatter every phonon. The values by axis within one grain have the bulk crystal's tunnelling.", "This cell is nearly made up of copies of a smaller one, whose branches it folds together, so tunnelling's share isn't settled. In our test, on structures that a learned potential relaxed and with its forces, practically pure MgO, Si and AlN in cells of 16 to 64 atoms got 11 to 25% less conductivity than in their own cells, and up to 22% of it counted as tunnelling, against under 1%.", "An element's sites are numbered in the order in which the structure lists them.", "Wavevectors q are in the reciprocal axes of the conventional cell.", "The remaining notes are on the crystal's structure and ground state.", "The gap in r²SCAN is typically 20 to 30% too narrow, by our tests."], "caution": "Some of these results are doubtful; see the notes after them.", "structure": {"cell": {"a": 3.844, "c": 31.549}, "sites": [["Mg", "1a", 0, 0, 0], ["Mg", "1a", 0, 0, 0.2048], ["Zn", "1a", 0, 0, 0.4055], ["Zn", "1a", 0, 0, 0.6023], ["Zn", "1a", 0, 0, 0.7991], ["Zn", "1b", "1/3", "2/3", 0.1022], ["Zn", "1b", "1/3", "2/3", 0.3071], ["Zn", "1b", "1/3", "2/3", 0.5039], ["Zn", "1b", "1/3", "2/3", 0.7007], ["Zn", "1b", "1/3", "2/3", 0.8974], ["S", "1a", 0, 0, 0.1269], ["S", "1a", 0, 0, 0.3313], ["S", "1a", 0, 0, 0.5281], ["S", "1a", 0, 0, 0.725], ["S", "1a", 0, 0, 0.9221], ["S", "1b", "1/3", "2/3", 0.0283], ["S", "1b", "1/3", "2/3", 0.2331], ["S", "1b", "1/3", "2/3", 0.4297], ["S", "1b", "1/3", "2/3", 0.6266], ["S", "1b", "1/3", "2/3", 0.8233]], "relaxed_in": "r²SCAN", "starting_structure": "a calculated one from the Alexandria database"}, "values": {"conductivity_W_per_m_K": 8.5, "conductivity_by_axis_W_per_m_K": {"a": 9.8, "b": 9.8, "c": 5.9}, "isotopically_pure_conductivity_W_per_m_K": 8.7, "conductivity_in_100_nm_grains_W_per_m_K": 4.5, "conductivity_by_axis_within_one_100_nm_grain_W_per_m_K": {"a": 5.4, "b": 5.4, "c": 2.6}, "frequency_below_which_heat_is_carried_in_100_nm_grains_cm-1": {"50%": 66, "90%": 139}, "percent_of_heat_by_the_lowest_three_branches_in_100_nm_grains": 28, "lattice_thermal_diffusivity_mm2_per_s": 4.3, "isochoric_heat_capacity_MJ_per_m3_K": 1.99, "heat_carriers": {"median_free_path_nm": 110, "median_speed_km_per_s": 2.6, "median_lifetime_ps": 35, "percent_of_heat_capacity_that_carries_half_the_heat": 0.73}, "frequency_below_which_heat_is_carried_cm-1": {"50%": 51, "90%": 116}, "percent_of_heat_by_frequency_cm-1": {"0 to 40": 30, "40 to 60": 32, "60 to 80": 18, "80 to 100": 7, "100 to 120": 3, "120 to 140": 4, "140 to 160": 3, "over 160": 2}, "percent_of_heat_by_branch": {"1": 17, "2": 16, "3": 8, "4": 7, "5": 6, "6": 3, "7 to 60": 43}, "modes_that_carry_the_most_heat": [{"branch": 7, "at": "q = (1/11, 0, 0)", "equivalent_wavevectors": 6, "frequency_cm-1": 51, "speed_km_per_s": 5.2, "lifetime_ps": 44, "percent_of_heat": 5.7}, {"branch": 1, "at": "q = (1/11, 0, 0)", "equivalent_wavevectors": 6, "frequency_cm-1": 25, "speed_km_per_s": 2.7, "lifetime_ps": 93, "percent_of_heat": 3.3}, {"branch": 8, "at": "q = (0, 1/11, 1/3)", "equivalent_wavevectors": 6, "frequency_cm-1": 54, "speed_km_per_s": 4.6, "lifetime_ps": 35, "percent_of_heat": 3.1}, {"branch": 2, "at": "q = (1/11, 0, 0)", "equivalent_wavevectors": 6, "frequency_cm-1": 26, "speed_km_per_s": 2.6, "lifetime_ps": 92, "percent_of_heat": 3.1}, {"branch": 1, "at": "q = (1/11, 0, 1/3)", "equivalent_wavevectors": 6, "frequency_cm-1": 27, "speed_km_per_s": 2.8, "lifetime_ps": 94, "percent_of_heat": 3.0}, {"branch": 8, "at": "q = (1/11, 0, 1/3)", "equivalent_wavevectors": 6, "frequency_cm-1": 54, "speed_km_per_s": 4.7, "lifetime_ps": 32, "percent_of_heat": 2.9}, {"branch": 1, "at": "q = (0, 1/11, 1/3)", "equivalent_wavevectors": 6, "frequency_cm-1": 26, "speed_km_per_s": 2.7, "lifetime_ps": 84, "percent_of_heat": 2.6}, {"branch": 2, "at": "q = (1/11, 0, 1/3)", "equivalent_wavevectors": 6, "frequency_cm-1": 27, "speed_km_per_s": 2.6, "lifetime_ps": 93, "percent_of_heat": 2.6}], "heat_capacity_weighted_anharmonic_linewidth_percent_of_frequency": 3.8, "cubic_forces_at_classical_thermal_displacements_percent_of_harmonic": 29, "four_phonon_percent_of_heat_carrying_phonons_scattering": 21, "tunnelling_percent_of_conductivity": null}, "ground_state": {"method": "r²SCAN", "program": "dft", "energy_above_hull_meV_per_atom": 18, "magnetic_order": "none"}, "notes_on_the_results": {"notes": ["The conductivity would be 29% higher without four-phonon scattering, and 1% lower in the relaxation-time approximation.", "Our own correction for the longest sound waves, which phono3py's mesh samples poorly, gives 11% of the conductivity.", "Tunnelling isn't calculated again for the mean values without four-phonon scattering, with one isotope of each element and in grains, but is held at 0.30 W/(m K).", "By the fitted force constants, the lowest optical mode at Γ is 26 cm⁻¹, moving the atoms mostly perpendicular to c, with 63% of its kinetic energy on Zn (15% on Zn5 and 14% on Zn8) and 34% on S; and the lowest mode of the waves that double the cell, at A, is 12 cm⁻¹, moving the atoms mostly perpendicular to c, with 65% of its kinetic energy on Zn (12% on Zn2 and 12% on Zn6) and 33% on S. Under 40 cm⁻¹ the fit can be off by tens of cm⁻¹, and can hide a weak instability.", "In its harmonic spectrum, by frozen waves, a mode at Γ or on the zone's boundary is too soft, beside the calculation's noise, to be sure of its frequency or that it's real."]}, "run_times": {"this_property": ["Drawing of randomly displaced supercells: 2 s on 4 vCPUs (Intel Xeon).", "r²SCAN single point, 32 runs: from 13 s (60 atoms, 9 k-points) to 59 s (80 atoms, 9 k-points) on 16 vCPUs, summing to 14 min.", "r²SCAN single point, 33 runs: from 29 s (60 atoms, 9 k-points) to 4.4 min (100 atoms, 5 k-points) on 4 vCPUs, summing to 43 min.", "r²SCAN single point, 9 runs: from 3 s (60 atoms, 16 k-points) to 4 s (100 atoms, 6 k-points) on one H100 GPU, summing to 29 s.", "r²SCAN DFPT permittivity and Born charges with their ground state (20 atoms, 49 k-points, further k-points of its own for the field's response): 2.1 min on 16 vCPUs (Intel Xeon).", "phono3py and FourPhonon, phonon Boltzmann transport with three-phonon scattering and randomly sampled four-phonon processes, after a fit of force constants to given forces (20 atoms, 363 three-phonon q-points): 5.6 min on 16 vCPUs (Intel Xeon).", "Together these used 8.8 vCPU-hours and 29 s of an H100."]}}